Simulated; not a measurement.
{"material": "amorphous Hf₀.₉Y₀.₁O₁.₉₅ on GaN", "family": "amorphous insulators on GaN and silicon carbide", "design": {"channel": "GaN", "host": "Hf", "guest": "Y", "share": 0.1, "nitrogen": 0}, "what": "one periodic stack of amorphous Hf₀.₉Y₀.₁O₁.₉₅ and GaN(0001), with two interfaces", "formula": "Ga120Hf32Y4H18N120O79", "method": "Quenched from the melt with the learned potential PET-MAD, and partly relaxed in r²SCAN with the channel's inner planes held. The barriers use this stack's line-up, HSE06 edges for the channel, and dielectric-dependent PBE0 edges for the vibrating glass. The channel is two mirrored halves, whose backs are capped with hydrogen and face each other across a gap.", "check_against_measurements": {"summary": "Barriers for holes were compared with 18 photoemission values from three groups, mostly of simple oxides on GaN. A change of insulator within one group's values was 0.63 eV off, against 1.03 eV for predicting no change, but among the metal oxides alone it was hardly better than predicting no change. Barriers for electrons failed the same check (1.6 eV off, no better than no change), and oxynitrides, the interface's own dipole and the other properties are unchecked.", "properties": {"barrier for holes": {"bar": "missed, with an error in a change of 0.63 eV, where 0.5 was allowed and predicting no change gives 1.03", "least_change_taken_as_resolved": "0.65 eV"}}, "failed": {"barrier for electrons": "an error in a change of 1.63 eV, against a bar of 0.50 and 1.60 for predicting no change"}}, "caveats": ["The hybrid's gaps of these glasses can miss those of real films by about 2 eV either way. Silica's is 9.9 eV against a measured 8.9 (Afanas'ev and Stesmans, 2000), and MgO's barriers on GaN are 2.3 eV for holes and 0.1 for electrons, against a measured 1.2 and 2.8 (Supardan and colleagues, 2019)."], "caution": "Some of these results are doubtful; see the notes after them.", "against_photoemission": "This very pair wasn't compared. In the check's HfO₂ on GaN, the barrier for holes is 0.31 eV above the median of 2 series of measurements (whose values span 1.3 eV). This design may miss by another amount.", "quench_ps": 13.8, "barriers_ev": {"electrons": 1.677, "holes": 1.333}, "r2scan_gap_at_one_k_point_ev": 2.403, "largest_force_left_ev_angstrom": 0.099, "structure_from_learned_potential": {"lattice_angstrom": [[9.567, 5.524, 0.0], [-9.567, 5.524, 0.0], [0.0, 0.0, 44.951]], "sites_fractional": [["Ga", 0.0047, 0.4985, 0.6221], ["Ga", 0.1676, 0.8336, 0.6236], ["Ga", 0.9991, 0.9996, 0.6247], ["Ga", 0.1672, 0.3333, 0.6242], ["Ga", 0.3383, 0.6694, 0.6254], ["Ga", 0.3351, 0.1692, 0.6241], ["Ga", 0.5003, 0.5008, 0.6236], ["Ga", 0.6683, 0.8342, 0.6236], ["Ga", 0.5026, 0.9985, 0.6241], ["Ga", 0.6683, 0.334, 0.6255], ["Ga", 0.8332, 0.6682, 0.6228], ["Ga", 0.8329, 0.1687, 0.6241], ["N", 0.172, 0.6694, 0.6097], ["N", 0.3352, 0.0013, 0.6106], ["N", 0.1667, 0.165, 0.6105], ["N", 0.3334, 0.5011, 0.61], ["N", 0.5028, 0.8336, 0.6096], ["N", 0.5015, 0.333, 0.6098], ["N", 0.6675, 0.668, 0.6095], ["N", 0.8341, 0.0015, 0.6102], ["N", 0.6643, 0.1668, 0.6098], ["N", 0.8355, 0.5008, 0.6103], ["N", 0.0017, 0.8351, 0.6096], ["N", 0.001, 0.3315, 0.609], ["Ga", 0.1681, 0.6674, 0.5664], ["Ga", 0.3339, 0.0004, 0.5667], ["Ga", 0.1667, 0.1664, 0.5667], ["Ga", 0.3332, 0.5003, 0.5667], ["Ga", 0.5001, 0.8331, 0.5664], ["Ga", 0.5005, 0.333, 0.5666], ["Ga", 0.6665, 0.6668, 0.5662], ["Ga", 0.8335, 0.0004, 0.5666], ["Ga", 0.6661, 0.1668, 0.5666], ["Ga", 0.8331, 0.4996, 0.5666], ["Ga", 0.0005, 0.834, 0.5663], ["Ga", 0.0001, 0.3326, 0.5661], ["N", 0.0, 0.5, 0.5522], ["N", 0.1667, 0.8333, 0.5522], ["N", 0.0, 0.0, 0.5522], ["N", 0.1667, 0.3333, 0.5522], ["N", 0.3333, 0.6667, 0.5522], ["N", 0.3333, 0.1667, 0.5522], ["N", 0.5, 0.5, 0.5522], ["N", 0.6667, 0.8333, 0.5522], ["N", 0.5, 0.0, 0.5522], ["N", 0.6667, 0.3333, 0.5522], ["N", 0.8333, 0.6667, 0.5522], ["N", 0.8333, 0.1667, 0.5522], ["Ga", 0.0, 0.5, 0.5086], ["Ga", 0.1667, 0.8333, 0.5086], ["Ga", 0.0, 0.0, 0.5086], ["Ga", 0.1667, 0.3333, 0.5086], ["Ga", 0.3333, 0.6667, 0.5086], ["Ga", 0.3333, 0.1667, 0.5086], ["Ga", 0.5, 0.5, 0.5086], ["Ga", 0.6667, 0.8333, 0.5086], ["Ga", 0.5, 0.0, 0.5086], ["Ga", 0.6667, 0.3333, 0.5086], ["Ga", 0.8333, 0.6667, 0.5086], ["Ga", 0.8333, 0.1667, 0.5086], ["N", 0.1667, 0.6667, 0.4944], ["N", 0.3333, 1.0, 0.4944], ["N", 0.1667, 0.1667, 0.4944], ["N", 0.3333, 0.5, 0.4944], ["N", 0.5, 0.8333, 0.4944], ["N", 0.5, 0.3333, 0.4944], ["N", 0.6667, 0.6667, 0.4944], ["N", 0.8333, 1.0, 0.4944], ["N", 0.6667, 0.1667, 0.4944], ["N", 0.8333, 0.5, 0.4944], ["N", 0.0, 0.8333, 0.4944], ["N", 1.0, 0.3333, 0.4944], ["Ga", 0.1667, 0.6667, 0.4508], ["Ga", 0.3333, 1.0, 0.4508], ["Ga", 0.1667, 0.1667, 0.4508], ["Ga", 0.3333, 0.5, 0.4508], ["Ga", 0.5, 0.8333, 0.4508], ["Ga", 0.5, 0.3333, 0.4508], ["Ga", 0.6667, 0.6667, 0.4508], ["Ga", 0.8333, 1.0, 0.4508], ["Ga", 0.6667, 0.1667, 0.4508], ["Ga", 0.8333, 0.5, 0.4508], ["Ga", 0.0, 0.8333, 0.4508], ["Ga", 1.0, 0.3333, 0.4508], ["N", 0.0, 0.5, 0.4366], ["N", 0.1667, 0.8333, 0.4366], ["N", 0.0, 0.0, 0.4366], ["N", 0.1667, 0.3333, 0.4366], ["N", 0.3333, 0.6667, 0.4366], ["N", 0.3333, 0.1667, 0.4366], ["N", 0.5, 0.5, 0.4366], ["N", 0.6667, 0.8333, 0.4366], ["N", 0.5, 0.0, 0.4366], ["N", 0.6667, 0.3333, 0.4366], ["N", 0.8333, 0.6667, 0.4366], ["N", 0.8333, 0.1667, 0.4366], ["Ga", 0.0, 0.5, 0.3931], ["Ga", 0.1667, 0.8333, 0.3931], ["Ga", 0.0, 0.0, 0.3931], ["Ga", 0.1667, 0.3333, 0.3931], ["Ga", 0.3333, 0.6667, 0.3931], ["Ga", 0.3333, 0.1667, 0.3931], ["Ga", 0.5, 0.5, 0.3931], ["Ga", 0.6667, 0.8333, 0.3931], ["Ga", 0.5, 0.0, 0.3931], ["Ga", 0.6667, 0.3333, 0.3931], ["Ga", 0.8333, 0.6667, 0.3931], ["Ga", 0.8333, 0.1667, 0.3931], ["N", 0.1667, 0.6667, 0.3788], ["N", 0.3333, 1.0, 0.3788], ["N", 0.1667, 0.1667, 0.3788], ["N", 0.3333, 0.5, 0.3788], ["N", 0.5, 0.8333, 0.3788], ["N", 0.5, 0.3333, 0.3788], ["N", 0.6667, 0.6667, 0.3788], ["N", 0.8333, 1.0, 0.3788], ["N", 0.6667, 0.1667, 0.3788], ["N", 0.8333, 0.5, 0.3788], ["N", 0.0, 0.8333, 0.3788], ["N", 1.0, 0.3333, 0.3788], ["H", 0.3333, 1.0, 0.3561], ["H", 0.1667, 0.1667, 0.3561], ["H", 0.3333, 0.5, 0.3561], ["H", 0.5, 0.8333, 0.3561], ["H", 0.6667, 0.6667, 0.3561], ["H", 0.6667, 0.1667, 0.3561], ["H", 0.8333, 0.5, 0.3561], ["H", 0.0, 0.8333, 0.3561], ["H", 1.0, 0.3333, 0.3561], ["Ga", 0.0021, 0.4997, 0.0001], ["Ga", 0.1658, 0.8329, 0.9976], ["Ga", 0.9995, 0.0024, 0.0005], ["Ga", 0.1679, 0.3347, 0.0025], ["Ga", 0.3348, 0.6704, 0.0032], ["Ga", 0.3361, 0.1654, 0.9986], ["Ga", 0.5004, 0.502, 0.9994], ["Ga", 0.6676, 0.8295, 0.0007], ["Ga", 0.495, 0.9969, 0.0019], ["Ga", 0.6683, 0.3366, 0.0005], ["Ga", 0.8329, 0.663, 0.9982], ["Ga", 0.8239, 0.1638, 0.9999], ["N", 0.1658, 0.6681, 0.0148], ["N", 0.3279, 0.999, 0.0148], ["N", 0.1685, 0.1654, 0.0138], ["N", 0.3354, 0.5023, 0.0153], ["N", 0.5051, 0.835, 0.0152], ["N", 0.4984, 0.3345, 0.0132], ["N", 0.668, 0.6637, 0.0143], ["N", 0.8329, 0.0001, 0.0141], ["N", 0.6614, 0.1669, 0.0149], ["N", 0.8353, 0.5013, 0.0147], ["N", 0.9978, 0.8333, 0.012], ["N", 0.9962, 0.3285, 0.0138], ["Ga", 0.166, 0.6672, 0.0579], ["Ga", 0.3319, 0.9998, 0.0577], ["Ga", 0.1674, 0.166, 0.0576], ["Ga", 0.3344, 0.5005, 0.0584], ["Ga", 0.5014, 0.834, 0.0584], ["Ga", 0.4996, 0.3333, 0.0572], ["Ga", 0.6672, 0.6659, 0.0576], ["Ga", 0.8334, 0.0002, 0.0577], ["Ga", 0.6661, 0.1669, 0.058], ["Ga", 0.8336, 0.5005, 0.0577], ["Ga", 0.9998, 0.8328, 0.0567], ["Ga", 0.999, 0.3327, 0.0576], ["N", 0.0, 0.5, 0.072], ["N", 0.1667, 0.8333, 0.072], ["N", 0.0, 0.0, 0.072], ["N", 0.1667, 0.3333, 0.072], ["N", 0.3333, 0.6667, 0.072], ["N", 0.3333, 0.1667, 0.072], ["N", 0.5, 0.5, 0.072], ["N", 0.6667, 0.8333, 0.072], ["N", 0.5, 0.0, 0.072], ["N", 0.6667, 0.3333, 0.072], ["N", 0.8333, 0.6667, 0.072], ["N", 0.8333, 0.1667, 0.072], ["Ga", 0.0, 0.5, 0.1156], ["Ga", 0.1667, 0.8333, 0.1156], ["Ga", 0.0, 0.0, 0.1156], ["Ga", 0.1667, 0.3333, 0.1156], ["Ga", 0.3333, 0.6667, 0.1156], ["Ga", 0.3333, 0.1667, 0.1156], ["Ga", 0.5, 0.5, 0.1156], ["Ga", 0.6667, 0.8333, 0.1156], ["Ga", 0.5, 0.0, 0.1156], ["Ga", 0.6667, 0.3333, 0.1156], ["Ga", 0.8333, 0.6667, 0.1156], ["Ga", 0.8333, 0.1667, 0.1156], ["N", 0.1667, 0.6667, 0.1298], ["N", 0.3333, 1.0, 0.1298], ["N", 0.1667, 0.1667, 0.1298], ["N", 0.3333, 0.5, 0.1298], ["N", 0.5, 0.8333, 0.1298], ["N", 0.5, 0.3333, 0.1298], ["N", 0.6667, 0.6667, 0.1298], ["N", 0.8333, 1.0, 0.1298], ["N", 0.6667, 0.1667, 0.1298], ["N", 0.8333, 0.5, 0.1298], ["N", 0.0, 0.8333, 0.1298], ["N", 1.0, 0.3333, 0.1298], ["Ga", 0.1667, 0.6667, 0.1733], ["Ga", 0.3333, 1.0, 0.1733], ["Ga", 0.1667, 0.1667, 0.1733], ["Ga", 0.3333, 0.5, 0.1733], ["Ga", 0.5, 0.8333, 0.1733], ["Ga", 0.5, 0.3333, 0.1733], ["Ga", 0.6667, 0.6667, 0.1733], ["Ga", 0.8333, 1.0, 0.1733], ["Ga", 0.6667, 0.1667, 0.1733], ["Ga", 0.8333, 0.5, 0.1733], ["Ga", 0.0, 0.8333, 0.1733], ["Ga", 1.0, 0.3333, 0.1733], ["N", 0.0, 0.5, 0.1876], ["N", 0.1667, 0.8333, 0.1876], ["N", 0.0, 0.0, 0.1876], ["N", 0.1667, 0.3333, 0.1876], ["N", 0.3333, 0.6667, 0.1876], ["N", 0.3333, 0.1667, 0.1876], ["N", 0.5, 0.5, 0.1876], ["N", 0.6667, 0.8333, 0.1876], ["N", 0.5, 0.0, 0.1876], ["N", 0.6667, 0.3333, 0.1876], ["N", 0.8333, 0.6667, 0.1876], ["N", 0.8333, 0.1667, 0.1876], ["Ga", 0.0, 0.5, 0.2311], ["Ga", 0.1667, 0.8333, 0.2311], ["Ga", 0.0, 0.0, 0.2311], ["Ga", 0.1667, 0.3333, 0.2311], ["Ga", 0.3333, 0.6667, 0.2311], ["Ga", 0.3333, 0.1667, 0.2311], ["Ga", 0.5, 0.5, 0.2311], ["Ga", 0.6667, 0.8333, 0.2311], ["Ga", 0.5, 0.0, 0.2311], ["Ga", 0.6667, 0.3333, 0.2311], ["Ga", 0.8333, 0.6667, 0.2311], ["Ga", 0.8333, 0.1667, 0.2311], ["N", 0.1667, 0.6667, 0.2453], ["N", 0.3333, 1.0, 0.2453], ["N", 0.1667, 0.1667, 0.2453], ["N", 0.3333, 0.5, 0.2453], ["N", 0.5, 0.8333, 0.2453], ["N", 0.5, 0.3333, 0.2453], ["N", 0.6667, 0.6667, 0.2453], ["N", 0.8333, 1.0, 0.2453], ["N", 0.6667, 0.1667, 0.2453], ["N", 0.8333, 0.5, 0.2453], ["N", 0.0, 0.8333, 0.2453], ["N", 1.0, 0.3333, 0.2453], ["H", 0.3333, 1.0, 0.268], ["H", 0.1667, 0.1667, 0.268], ["H", 0.3333, 0.5, 0.268], ["H", 0.5, 0.8333, 0.268], ["H", 0.6667, 0.6667, 0.268], ["H", 0.6667, 0.1667, 0.268], ["H", 0.8333, 0.5, 0.268], ["H", 0.0, 0.8333, 0.268], ["H", 1.0, 0.3333, 0.268], ["O", 0.4973, 0.9373, 0.9103], ["O", 0.2586, 0.6312, 0.9105], ["Hf", 0.3112, 0.0736, 0.8058], ["O", 0.337, 0.1692, 0.9561], ["O", 0.4641, 0.2519, 0.8201], ["Hf", 0.3134, 0.8163, 0.9345], ["O", 0.9947, 0.4916, 0.96], ["Hf", 0.0594, 0.9101, 0.7482], ["O", 0.8742, 0.6649, 0.825], ["O", 0.6329, 0.5576, 0.845], ["O", 0.6345, 0.7931, 0.84], ["O", 0.3963, 0.9016, 0.7223], ["O", 0.5227, 0.1754, 0.7084], ["O", 0.8116, 0.1839, 0.6633], ["Hf", 0.1871, 0.2881, 0.8661], ["O", 0.7517, 0.8398, 0.9041], ["O", 0.4794, 0.9646, 0.6655], ["O", 0.4905, 0.1636, 0.8829], ["O", 0.671, 0.8322, 0.666], ["O", 0.9794, 0.5459, 0.8957], ["Hf", 0.0488, 0.7014, 0.802], ["O", 0.9521, 0.7759, 0.8852], ["Hf", 0.3319, 0.5238, 0.936], ["O", 0.1541, 0.8909, 0.8258], ["O", 0.2482, 0.8789, 0.8869], ["O", 0.6294, 0.4984, 0.7215], ["Hf", 0.8367, 0.2541, 0.8725], ["O", 0.4003, 0.0987, 0.7676], ["Hf", 0.4494, 0.9661, 0.8689], ["Hf", 0.1075, 0.9313, 0.8678], ["O", 0.6976, 0.8185, 0.9598], ["Hf", 0.6768, 0.6567, 0.9297], ["O", 0.7661, 0.1168, 0.9603], ["O", 0.4005, 0.3775, 0.8681], ["O", 0.3627, 0.6776, 0.6666], ["Hf", 0.7703, 0.9838, 0.7501], ["O", 0.7412, 0.2567, 0.7484], ["Y", 0.1955, 0.498, 0.6945], ["O", 0.9215, 0.1549, 0.8406], ["O", 0.5862, 0.9511, 0.7732], ["O", 0.4947, 0.6088, 0.9042], ["Hf", 0.1664, 0.5793, 0.8703], ["Hf", 0.8635, 0.5873, 0.8664], ["O", 0.0524, 0.6083, 0.8406], ["O", 0.4548, 0.9762, 0.9623], ["O", 0.1671, 0.8244, 0.957], ["Hf", 0.762, 0.2582, 0.6963], ["O", 0.4287, 0.9794, 0.823], ["Hf", 0.8504, 0.4769, 0.9337], ["Hf", 0.7264, 0.7034, 0.8067], ["O", 0.9177, 0.7389, 0.7187], ["O", 0.8165, 0.635, 0.9565], ["Hf", 0.2625, 0.7094, 0.7481], ["Y", 0.5675, 0.153, 0.9323], ["Hf", 0.9608, 0.3543, 0.7546], ["Y", 0.1341, 0.1684, 0.6968], ["O", 0.6756, 0.3416, 0.9596], ["Y", 0.4899, 0.5519, 0.7472], ["O", 0.8751, 0.1084, 0.899], ["Hf", 0.4791, 0.5976, 0.8602], ["Hf", 0.8069, 0.5629, 0.7479], ["Hf", 0.3327, 0.9948, 0.6886], ["O", 0.4002, 0.669, 0.7234], ["Hf", 0.8192, 0.0015, 0.9373], ["O", 0.5192, 0.6723, 0.7914], ["O", 0.3928, 0.7516, 0.8545], ["O", 0.3404, 0.3576, 0.7162], ["O", 0.9808, 0.9931, 0.6665], ["O", 0.0021, 0.0438, 0.9571], ["O", 0.165, 0.8354, 0.6656], ["O", 0.812, 0.908, 0.7883], ["O", 0.1682, 0.4935, 0.7501], ["O", 0.5087, 0.4893, 0.6633], ["Hf", 0.5457, 0.0863, 0.747], ["O", 0.9707, 0.3004, 0.7132], ["O", 0.1786, 0.1528, 0.8335], ["O", 0.9095, 0.7453, 0.7748], ["O", 0.5045, 0.5324, 0.9575], ["O", 0.668, 0.3398, 0.6668], ["O", 0.1427, 0.6651, 0.7124], ["O", 0.9399, 0.9938, 0.7255], ["O", 0.6559, 0.5458, 0.7769], ["O", 0.669, 0.0535, 0.8612], ["O", 0.1456, 0.0994, 0.8937], ["O", 0.3425, 0.6804, 0.9621], ["O", 0.2341, 0.3495, 0.9097], ["O", 0.7566, 0.3718, 0.8538], ["Hf", 0.5505, 0.3351, 0.8565], ["Hf", 0.4707, 0.8156, 0.8097], ["O", 0.6756, 0.037, 0.7154], ["O", 0.719, 0.5279, 0.9028], ["O", 0.3355, 0.1656, 0.667], ["O", 0.9263, 0.9255, 0.842], ["O", 0.2735, 0.4905, 0.8485], ["Hf", 0.5188, 0.8307, 0.6938], ["Hf", 0.1864, 0.1812, 0.9363], ["Hf", 0.7873, 0.9552, 0.8655], ["O", 0.8509, 0.6924, 0.6642], ["O", 0.1643, 0.3266, 0.6648], ["O", 0.0492, 0.3682, 0.8737], ["O", 0.2033, 0.3471, 0.9621], ["O", 0.86, 0.4727, 0.7123], ["O", 0.0289, 0.5127, 0.6628], ["Hf", 0.9898, 0.0756, 0.8087], ["O", 0.1285, 0.054, 0.7803], ["O", 0.1946, 0.0122, 0.7153], ["O", 0.7728, 0.2866, 0.9114], ["O", 0.9334, 0.1736, 0.7733], ["Hf", 0.9906, 0.6427, 0.6859], ["Hf", 0.8299, 0.8351, 0.6908], ["Hf", 0.5031, 0.3566, 0.6914], ["O", 0.675, 0.799, 0.7244], ["O", 0.1629, 0.8165, 0.7636], ["O", 0.9429, 0.5215, 0.7736], ["O", 0.2805, 0.7133, 0.7936]]}, "structure_after_r2scan": {"lattice_angstrom": [[9.567, 5.524, 0.0], [-9.567, 5.524, 0.0], [0.0, 0.0, 44.951]], "sites_fractional": [["Ga", 0.0047, 0.4984, 0.6222], ["Ga", 0.1674, 0.8331, 0.6238], ["Ga", 0.9991, 0.9993, 0.6246], ["Ga", 0.1672, 0.333, 0.6243], ["Ga", 0.3385, 0.6691, 0.6255], ["Ga", 0.3354, 0.169, 0.6241], ["Ga", 0.5006, 0.5002, 0.6236], ["Ga", 0.6685, 0.8341, 0.6236], ["Ga", 0.5026, 0.9982, 0.6241], ["Ga", 0.6681, 0.3335, 0.6254], ["Ga", 0.8332, 0.6679, 0.6229], ["Ga", 0.833, 0.1685, 0.6241], ["N", 0.1722, 0.6692, 0.6098], ["N", 0.3351, 0.0009, 0.6107], ["N", 0.1671, 0.165, 0.6105], ["N", 0.3336, 0.5009, 0.6101], ["N", 0.503, 0.8333, 0.6097], ["N", 0.5017, 0.3327, 0.6098], ["N", 0.6676, 0.6678, 0.6095], ["N", 0.8344, 0.0014, 0.6101], ["N", 0.6646, 0.1666, 0.6098], ["N", 0.8355, 0.5006, 0.6104], ["N", 0.0018, 0.8348, 0.6096], ["N", 0.0012, 0.3315, 0.6091], ["Ga", 0.1682, 0.6674, 0.5665], ["Ga", 0.3339, 0.0004, 0.5668], ["Ga", 0.1667, 0.1665, 0.5668], ["Ga", 0.3332, 0.5004, 0.5668], ["Ga", 0.5001, 0.8331, 0.5665], ["Ga", 0.5005, 0.3331, 0.5666], ["Ga", 0.6666, 0.6668, 0.5663], ["Ga", 0.8335, 0.0004, 0.5667], ["Ga", 0.6661, 0.1668, 0.5667], ["Ga", 0.8331, 0.4996, 0.5666], ["Ga", 0.0005, 0.834, 0.5664], ["Ga", 0.0002, 0.3327, 0.5662], ["N", 0.0, 0.5, 0.5522], ["N", 0.1667, 0.8333, 0.5522], ["N", 0.0, 0.0, 0.5522], ["N", 0.1667, 0.3333, 0.5522], ["N", 0.3333, 0.6667, 0.5522], ["N", 0.3333, 0.1667, 0.5522], ["N", 0.5, 0.5, 0.5522], ["N", 0.6667, 0.8333, 0.5522], ["N", 0.5, 0.0, 0.5522], ["N", 0.6667, 0.3333, 0.5522], ["N", 0.8333, 0.6667, 0.5522], ["N", 0.8333, 0.1667, 0.5522], ["Ga", 0.0, 0.5, 0.5086], ["Ga", 0.1667, 0.8333, 0.5086], ["Ga", 0.0, 0.0, 0.5086], ["Ga", 0.1667, 0.3333, 0.5086], ["Ga", 0.3333, 0.6667, 0.5086], ["Ga", 0.3333, 0.1667, 0.5086], ["Ga", 0.5, 0.5, 0.5086], ["Ga", 0.6667, 0.8333, 0.5086], ["Ga", 0.5, 0.0, 0.5086], ["Ga", 0.6667, 0.3333, 0.5086], ["Ga", 0.8333, 0.6667, 0.5086], ["Ga", 0.8333, 0.1667, 0.5086], ["N", 0.1667, 0.6667, 0.4944], ["N", 0.3333, 1.0, 0.4944], ["N", 0.1667, 0.1667, 0.4944], ["N", 0.3333, 0.5, 0.4944], ["N", 0.5, 0.8333, 0.4944], ["N", 0.5, 0.3333, 0.4944], ["N", 0.6667, 0.6667, 0.4944], ["N", 0.8333, 1.0, 0.4944], ["N", 0.6667, 0.1667, 0.4944], ["N", 0.8333, 0.5, 0.4944], ["N", 0.0, 0.8333, 0.4944], ["N", 1.0, 0.3333, 0.4944], ["Ga", 0.1667, 0.6667, 0.4508], ["Ga", 0.3333, 1.0, 0.4508], ["Ga", 0.1667, 0.1667, 0.4508], ["Ga", 0.3333, 0.5, 0.4508], ["Ga", 0.5, 0.8333, 0.4508], ["Ga", 0.5, 0.3333, 0.4508], ["Ga", 0.6667, 0.6667, 0.4508], ["Ga", 0.8333, 1.0, 0.4508], ["Ga", 0.6667, 0.1667, 0.4508], ["Ga", 0.8333, 0.5, 0.4508], ["Ga", 0.0, 0.8333, 0.4508], ["Ga", 1.0, 0.3333, 0.4508], ["N", 0.0, 0.5, 0.4366], ["N", 0.1667, 0.8333, 0.4366], ["N", 0.0, 0.0, 0.4366], ["N", 0.1667, 0.3333, 0.4366], ["N", 0.3333, 0.6667, 0.4366], ["N", 0.3333, 0.1667, 0.4366], ["N", 0.5, 0.5, 0.4366], ["N", 0.6667, 0.8333, 0.4366], ["N", 0.5, 0.0, 0.4366], ["N", 0.6667, 0.3333, 0.4366], ["N", 0.8333, 0.6667, 0.4366], ["N", 0.8333, 0.1667, 0.4366], ["Ga", 0.0, 0.5, 0.3931], ["Ga", 0.1667, 0.8333, 0.3931], ["Ga", 0.0, 0.0, 0.3931], ["Ga", 0.1667, 0.3333, 0.3931], ["Ga", 0.3333, 0.6667, 0.3931], ["Ga", 0.3333, 0.1667, 0.3931], ["Ga", 0.5, 0.5, 0.3931], ["Ga", 0.6667, 0.8333, 0.3931], ["Ga", 0.5, 0.0, 0.3931], ["Ga", 0.6667, 0.3333, 0.3931], ["Ga", 0.8333, 0.6667, 0.3931], ["Ga", 0.8333, 0.1667, 0.3931], ["N", 0.1667, 0.6667, 0.3788], ["N", 0.3333, 1.0, 0.3788], ["N", 0.1667, 0.1667, 0.3788], ["N", 0.3333, 0.5, 0.3788], ["N", 0.5, 0.8333, 0.3788], ["N", 0.5, 0.3333, 0.3788], ["N", 0.6667, 0.6667, 0.3788], ["N", 0.8333, 1.0, 0.3788], ["N", 0.6667, 0.1667, 0.3788], ["N", 0.8333, 0.5, 0.3788], ["N", 0.0, 0.8333, 0.3788], ["N", 1.0, 0.3333, 0.3788], ["H", 0.3333, 1.0, 0.3561], ["H", 0.1667, 0.1667, 0.3561], ["H", 0.3333, 0.5, 0.3561], ["H", 0.5, 0.8333, 0.3561], ["H", 0.6667, 0.6667, 0.3561], ["H", 0.6667, 0.1667, 0.3561], ["H", 0.8333, 0.5, 0.3561], ["H", 0.0, 0.8333, 0.3561], ["H", 1.0, 0.3333, 0.3561], ["Ga", 0.001, 0.4998, 0.0002], ["Ga", 0.1657, 0.8328, 0.9977], ["Ga", 0.9991, 0.003, 0.0004], ["Ga", 0.1669, 0.3346, 0.0021], ["Ga", 0.3341, 0.6699, 0.0031], ["Ga", 0.3352, 0.1655, 0.9985], ["Ga", 0.4995, 0.5019, 0.9992], ["Ga", 0.6667, 0.8292, 0.0006], ["Ga", 0.4947, 0.9972, 0.0018], ["Ga", 0.6677, 0.3369, 0.0002], ["Ga", 0.832, 0.6631, 0.9981], ["Ga", 0.8228, 0.1633, 0.9997], ["N", 0.1656, 0.6678, 0.0148], ["N", 0.3277, 0.9992, 0.0148], ["N", 0.1679, 0.1658, 0.0139], ["N", 0.3346, 0.502, 0.0151], ["N", 0.5042, 0.8349, 0.0152], ["N", 0.498, 0.3347, 0.0131], ["N", 0.6672, 0.6636, 0.0143], ["N", 0.8322, 0.0001, 0.0141], ["N", 0.6611, 0.1672, 0.0149], ["N", 0.8345, 0.5015, 0.0147], ["N", 0.9975, 0.8337, 0.012], ["N", 0.9952, 0.3282, 0.0137], ["Ga", 0.166, 0.6672, 0.0578], ["Ga", 0.3318, 0.9998, 0.0576], ["Ga", 0.1673, 0.1661, 0.0576], ["Ga", 0.3343, 0.5004, 0.0582], ["Ga", 0.5013, 0.834, 0.0583], ["Ga", 0.4996, 0.3334, 0.0571], ["Ga", 0.6671, 0.6658, 0.0575], ["Ga", 0.8333, 0.0003, 0.0576], ["Ga", 0.6661, 0.1671, 0.0579], ["Ga", 0.8335, 0.5005, 0.0576], ["Ga", 0.9997, 0.8328, 0.0566], ["Ga", 0.9988, 0.3326, 0.0575], ["N", 0.0, 0.5, 0.072], ["N", 0.1667, 0.8333, 0.072], ["N", 0.0, 0.0, 0.072], ["N", 0.1667, 0.3333, 0.072], ["N", 0.3333, 0.6667, 0.072], ["N", 0.3333, 0.1667, 0.072], ["N", 0.5, 0.5, 0.072], ["N", 0.6667, 0.8333, 0.072], ["N", 0.5, 0.0, 0.072], ["N", 0.6667, 0.3333, 0.072], ["N", 0.8333, 0.6667, 0.072], ["N", 0.8333, 0.1667, 0.072], ["Ga", 0.0, 0.5, 0.1156], ["Ga", 0.1667, 0.8333, 0.1156], ["Ga", 0.0, 0.0, 0.1156], ["Ga", 0.1667, 0.3333, 0.1156], ["Ga", 0.3333, 0.6667, 0.1156], ["Ga", 0.3333, 0.1667, 0.1156], ["Ga", 0.5, 0.5, 0.1156], ["Ga", 0.6667, 0.8333, 0.1156], ["Ga", 0.5, 0.0, 0.1156], ["Ga", 0.6667, 0.3333, 0.1156], ["Ga", 0.8333, 0.6667, 0.1156], ["Ga", 0.8333, 0.1667, 0.1156], ["N", 0.1667, 0.6667, 0.1298], ["N", 0.3333, 1.0, 0.1298], ["N", 0.1667, 0.1667, 0.1298], ["N", 0.3333, 0.5, 0.1298], ["N", 0.5, 0.8333, 0.1298], ["N", 0.5, 0.3333, 0.1298], ["N", 0.6667, 0.6667, 0.1298], ["N", 0.8333, 1.0, 0.1298], ["N", 0.6667, 0.1667, 0.1298], ["N", 0.8333, 0.5, 0.1298], ["N", 0.0, 0.8333, 0.1298], ["N", 1.0, 0.3333, 0.1298], ["Ga", 0.1667, 0.6667, 0.1733], ["Ga", 0.3333, 1.0, 0.1733], ["Ga", 0.1667, 0.1667, 0.1733], ["Ga", 0.3333, 0.5, 0.1733], ["Ga", 0.5, 0.8333, 0.1733], ["Ga", 0.5, 0.3333, 0.1733], ["Ga", 0.6667, 0.6667, 0.1733], ["Ga", 0.8333, 1.0, 0.1733], ["Ga", 0.6667, 0.1667, 0.1733], ["Ga", 0.8333, 0.5, 0.1733], ["Ga", 0.0, 0.8333, 0.1733], ["Ga", 1.0, 0.3333, 0.1733], ["N", 0.0, 0.5, 0.1876], ["N", 0.1667, 0.8333, 0.1876], ["N", 0.0, 0.0, 0.1876], ["N", 0.1667, 0.3333, 0.1876], ["N", 0.3333, 0.6667, 0.1876], ["N", 0.3333, 0.1667, 0.1876], ["N", 0.5, 0.5, 0.1876], ["N", 0.6667, 0.8333, 0.1876], ["N", 0.5, 0.0, 0.1876], ["N", 0.6667, 0.3333, 0.1876], ["N", 0.8333, 0.6667, 0.1876], ["N", 0.8333, 0.1667, 0.1876], ["Ga", 0.0, 0.5, 0.2311], ["Ga", 0.1667, 0.8333, 0.2311], ["Ga", 0.0, 0.0, 0.2311], ["Ga", 0.1667, 0.3333, 0.2311], ["Ga", 0.3333, 0.6667, 0.2311], ["Ga", 0.3333, 0.1667, 0.2311], ["Ga", 0.5, 0.5, 0.2311], ["Ga", 0.6667, 0.8333, 0.2311], ["Ga", 0.5, 0.0, 0.2311], ["Ga", 0.6667, 0.3333, 0.2311], ["Ga", 0.8333, 0.6667, 0.2311], ["Ga", 0.8333, 0.1667, 0.2311], ["N", 0.1667, 0.6667, 0.2453], ["N", 0.3333, 1.0, 0.2453], ["N", 0.1667, 0.1667, 0.2453], ["N", 0.3333, 0.5, 0.2453], ["N", 0.5, 0.8333, 0.2453], ["N", 0.5, 0.3333, 0.2453], ["N", 0.6667, 0.6667, 0.2453], ["N", 0.8333, 1.0, 0.2453], ["N", 0.6667, 0.1667, 0.2453], ["N", 0.8333, 0.5, 0.2453], ["N", 0.0, 0.8333, 0.2453], ["N", 1.0, 0.3333, 0.2453], ["H", 0.3333, 1.0, 0.268], ["H", 0.1667, 0.1667, 0.268], ["H", 0.3333, 0.5, 0.268], ["H", 0.5, 0.8333, 0.268], ["H", 0.6667, 0.6667, 0.268], ["H", 0.6667, 0.1667, 0.268], ["H", 0.8333, 0.5, 0.268], ["H", 0.0, 0.8333, 0.268], ["H", 1.0, 0.3333, 0.268], ["O", 0.4974, 0.9349, 0.9102], ["O", 0.2593, 0.6314, 0.9106], ["Hf", 0.3116, 0.0697, 0.8055], ["O", 0.3336, 0.1682, 0.9563], ["O", 0.4635, 0.2465, 0.8205], ["Hf", 0.3161, 0.815, 0.935], ["O", 0.9943, 0.4927, 0.9602], ["Hf", 0.0611, 0.9107, 0.7483], ["O", 0.8713, 0.6544, 0.824], ["O", 0.6335, 0.5556, 0.8456], ["O", 0.6329, 0.7903, 0.8406], ["O", 0.3958, 0.8998, 0.7218], ["O", 0.5216, 0.1747, 0.7085], ["O", 0.8127, 0.1815, 0.6633], ["Hf", 0.1793, 0.2819, 0.8661], ["O", 0.7519, 0.8378, 0.9043], ["O", 0.4805, 0.9648, 0.6653], ["O", 0.4953, 0.1637, 0.8831], ["O", 0.6725, 0.8324, 0.6657], ["O", 0.982, 0.5514, 0.8961], ["Hf", 0.0492, 0.698, 0.8018], ["O", 0.9519, 0.778, 0.8832], ["Hf", 0.3309, 0.5216, 0.9352], ["O", 0.1517, 0.8863, 0.8248], ["O", 0.2501, 0.8846, 0.8853], ["O", 0.6273, 0.4981, 0.722], ["Hf", 0.8364, 0.2518, 0.8728], ["O", 0.4012, 0.1014, 0.7672], ["Hf", 0.4508, 0.9657, 0.8688], ["Hf", 0.1093, 0.9341, 0.8665], ["O", 0.6953, 0.8168, 0.9599], ["Hf", 0.6745, 0.6545, 0.9294], ["O", 0.7646, 0.1153, 0.9602], ["O", 0.3955, 0.3721, 0.8665], ["O", 0.3627, 0.6771, 0.6666], ["Hf", 0.7705, 0.9848, 0.7497], ["O", 0.7417, 0.2509, 0.7486], ["Y", 0.1969, 0.4967, 0.6948], ["O", 0.9353, 0.156, 0.8421], ["O", 0.5816, 0.9456, 0.7725], ["O", 0.4936, 0.6049, 0.9036], ["Hf", 0.1653, 0.5781, 0.8705], ["Hf", 0.8638, 0.5864, 0.8661], ["O", 0.0525, 0.6055, 0.8404], ["O", 0.4565, 0.9767, 0.9623], ["O", 0.1691, 0.8238, 0.9573], ["Hf", 0.7623, 0.256, 0.6962], ["O", 0.4279, 0.9766, 0.823], ["Hf", 0.8516, 0.4785, 0.9335], ["Hf", 0.7303, 0.7053, 0.8076], ["O", 0.9197, 0.7399, 0.7187], ["O", 0.8151, 0.6351, 0.9566], ["Hf", 0.2638, 0.7087, 0.748], ["Y", 0.5709, 0.153, 0.932], ["Hf", 0.9614, 0.3536, 0.7548], ["Y", 0.1354, 0.1672, 0.6967], ["O", 0.6753, 0.3412, 0.9595], ["Y", 0.4844, 0.5452, 0.7484], ["O", 0.8717, 0.1054, 0.8994], ["Hf", 0.4747, 0.5917, 0.8595], ["Hf", 0.8069, 0.5653, 0.748], ["Hf", 0.3333, 0.9942, 0.6885], ["O", 0.4025, 0.6682, 0.7237], ["Hf", 0.8171, 0.9989, 0.9374], ["O", 0.5136, 0.665, 0.7929], ["O", 0.3905, 0.7482, 0.8544], ["O", 0.3391, 0.3549, 0.7161], ["O", 0.9824, 0.9919, 0.6662], ["O", 0.0003, 0.043, 0.9574], ["O", 0.1653, 0.8338, 0.6656], ["O", 0.8084, 0.9067, 0.7874], ["O", 0.1696, 0.4921, 0.7498], ["O", 0.5086, 0.4869, 0.6633], ["Hf", 0.5447, 0.0844, 0.7469], ["O", 0.9697, 0.3013, 0.7133], ["O", 0.1746, 0.1384, 0.8349], ["O", 0.9119, 0.748, 0.7748], ["O", 0.5026, 0.5298, 0.9573], ["O", 0.6676, 0.3374, 0.6667], ["O", 0.1416, 0.6624, 0.7126], ["O", 0.9414, 0.9944, 0.7254], ["O", 0.6581, 0.55, 0.7771], ["O", 0.6722, 0.0517, 0.8603], ["O", 0.1377, 0.0953, 0.8941], ["O", 0.3449, 0.6796, 0.9622], ["O", 0.2356, 0.3477, 0.9093], ["O", 0.7569, 0.3702, 0.8543], ["Hf", 0.55, 0.3338, 0.8566], ["Hf", 0.4682, 0.8112, 0.8097], ["O", 0.6741, 0.0368, 0.715], ["O", 0.72, 0.528, 0.9029], ["O", 0.336, 0.1645, 0.6668], ["O", 0.9151, 0.9133, 0.8394], ["O", 0.2674, 0.4853, 0.8486], ["Hf", 0.5202, 0.8299, 0.6939], ["Hf", 0.1841, 0.1799, 0.9361], ["Hf", 0.7877, 0.9514, 0.8656], ["O", 0.8507, 0.6915, 0.6642], ["O", 0.1645, 0.3261, 0.6648], ["O", 0.0469, 0.3681, 0.8752], ["O", 0.2005, 0.346, 0.9618], ["O", 0.8572, 0.4718, 0.7126], ["O", 0.0269, 0.5106, 0.663], ["Hf", 0.9885, 0.0713, 0.8081], ["O", 0.1299, 0.0558, 0.7802], ["O", 0.1955, 0.0112, 0.7152], ["O", 0.7763, 0.2882, 0.9116], ["O", 0.9344, 0.1733, 0.7737], ["Hf", 0.9901, 0.6408, 0.6862], ["Hf", 0.8313, 0.8354, 0.6907], ["Hf", 0.5042, 0.3562, 0.6918], ["O", 0.6767, 0.8022, 0.7238], ["O", 0.1643, 0.8166, 0.7632], ["O", 0.9418, 0.5203, 0.773], ["O", 0.2779, 0.7103, 0.7935]]}, "definitions": "The barrier for holes is the channel's valence edge less the insulator's, and that for electrons is the insulator's conduction edge less the channel's. By our own rule, the glass's valence edge passes over one filled level for every 20 anions, which in oxides usually puts it 0.2 to 0.7 eV under the highest, and with nitrogen can put it further. Its conduction edge passes over up to as many empty levels that are spread over fewer than ten atoms.", "notes_on_the_results": {"known_limit": "Against 12 measured cases on GaN and SiC, ten of this method's conduction edges were within about 0.8 eV, as often high as low. MgO's was about 3 eV too low, and that of an oxide of Al and Ti 1.5 eV too high. So a change in the barrier for electrons between insulators was no better than predicting none. "}, "run_times": ["r²SCAN and HSE06 on the channel's crystal (4 atoms): 11 s on 16 vCPUs (Intel Xeon).", "melt, quench and vibrations of the glass with PET-MAD, 6 runs (106 atoms): 2,317 to 2,906 s each on 4 vCPUs (AMD EPYC).", "r²SCAN relaxation of the glass in the DFT code, 6 runs (106 atoms): 122 to 735 s each on 16 vCPUs (AMD EPYC, Intel Xeon).", "levels of the glass in the DFT code, once with HSE06 and twice with dielectric-dependent PBE0, 6 runs (106 atoms): 489 to 1,132 s each on 16 vCPUs (AMD EPYC, Intel Xeon).", "melt and quench of the insulator on the channel with PET-MAD, 10 runs (283 atoms): 680 to 2,618 s each on 16 vCPUs (AMD EPYC, Intel Xeon).", "r²SCAN relaxation of the stack in the DFT code, 10 runs (373 atoms): 371 to 1,405 s each on 16 vCPUs (AMD EPYC, Intel Xeon)."]}